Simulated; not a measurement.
{"formula": "C18H42B20", "space_group": "P-1", "property": "spin–orbit splittings at the band edges", "method": {"name": "r²SCAN with spin–orbit coupling", "program": "dft", "known_error": "In our tests on 11 semiconductors with no atom heavier than tellurium, r²SCAN's split-off energies were typically 5% under the measured ones (in Carrier and Wei, arXiv:cond-mat/0403409), while its gaps are usually too narrow, and its spin splittings have had only one test against measurement (Sakano et al., arXiv:1205.3005)."}, "notes": ["The bands, and so the gap, were made self-consistent with spin–orbit coupling, with no atom moved.", "The crystal has an inversion, which with time reversal keeps every level twofold, so no band's spins are split.", "Coordinates of k are in the reciprocal axes of the conventional cell.", "The remaining notes are on the crystal's structure and ground state.", "In a crystal of molecules, the gap in r²SCAN+rVV10 was typically 35 to 45% narrower than by G₀W₀ in our tests."], "values": {"r²SCAN_gap_without_the_coupling_eV": 4.87, "r²SCAN_gap_with_the_coupling_eV": 4.87, "valence_top_at": "zone-boundary point k = (0.5, 0.5, 0.5)", "conduction_bottom_at": "zone-boundary point k = (0, 0.5, 0.5)", "valence_spin_splitting_meV": 0, "valence_spin_splitting_coefficient_α_eV_Å": 0, "conduction_spin_splitting_meV": 0, "conduction_spin_splitting_coefficient_α_eV_Å": 0}, "structure": {"cell": {"a": 7.067, "b": 9.966, "c": 10.715, "alpha": 80.83, "beta": 73.56, "gamma": 80.27}, "sites": [["C", "2i", 0.0097, 0.0355, 0.0557], ["C", "2i", 0.0542, 0.1809, 0.2822], ["C", "2i", 0.0809, 0.2472, 0.3835], ["C", "2i", 0.1169, 0.3042, 0.4637], ["C", "2i", 0.1659, 0.3779, 0.554], ["C", "2i", 0.3497, 0.3111, 0.6009], ["C", "2i", 0.3715, 0.548, 0.1919], ["C", "2i", 0.4015, 0.4061, 0.6807], ["C", "2i", 0.4175, 0.6499, 0.2678], ["H", "2i", 0.0267, 0.818, 0.2121], ["H", "2i", 0.0381, 0.3992, 0.1262], ["H", "2i", 0.0377, 0.3925, 0.639], ["H", "2i", 0.1579, 0.9895, 0.5658], ["H", "2i", 0.1912, 0.4814, 0.5055], ["H", "2i", 0.2192, 0.7497, 0.9908], ["H", "2i", 0.2207, 0.207, 0.9047], ["H", "2i", 0.2394, 0.5861, 0.1567], ["H", "2i", 0.2817, 0.9667, 0.3304], ["H", "2i", 0.2728, 0.43, 0.7633], ["H", "2i", 0.3078, 0.7226, 0.6929], ["H", "2i", 0.2892, 0.6755, 0.35], ["H", "2i", 0.3213, 0.2125, 0.659], ["H", "2i", 0.3383, 0.9896, 0.8017], ["H", "2i", 0.3464, 0.4503, 0.2526], ["H", "2i", 0.3675, 0.9378, 0.032], ["H", "2i", 0.4008, 0.2078, 0.1406], ["H", "2i", 0.4269, 0.5044, 0.62], ["H", "2i", 0.4433, 0.7466, 0.2048], ["H", "2i", 0.475, 0.2894, 0.5162], ["H", "2i", 0.496, 0.5272, 0.1065], ["B", "2i", 0.0288, 0.9377, 0.2004], ["B", "2i", 0.0341, 0.2795, 0.1379], ["B", "2i", 0.0831, 0.9541, 0.6769], ["B", "2i", 0.1169, 0.8032, 0.9222], ["B", "2i", 0.1459, 0.1708, 0.0157], ["B", "2i", 0.173, 0.7937, 0.753], ["B", "2i", 0.1804, 0.0196, 0.2608], ["B", "2i", 0.189, 0.9473, 0.8084], ["B", "2i", 0.2351, 0.0103, 0.0917], ["B", "2i", 0.2528, 0.164, 0.1462]], "relaxed_in": "r²SCAN+rVV10", "starting_structure": "a measured one from the Crystallography Open Database"}, "ground_state": {"method": "r²SCAN+rVV10", "program": "dft", "energy_above_hull_meV_per_atom": 125, "magnetic_order": "none"}, "notes_on_the_results": {"notes": ["Without the coupling, neither edge is a threefold level that lies clear of the other bands, so no split-off energy is given.", "The remaining notes are on the crystal's structure and ground state.", "Its volume ends 5% smaller than in the measured structure from which it began. The calculation leaves out thermal and zero-point expansion."]}, "run_times": {"this_property": ["r²SCAN single point, 2 runs (80 atoms): 10 s (18 k-points) and 44 s (60 k-points) on 16 vCPUs (Intel Xeon).", "r²SCAN single point with band energies, 2 runs (80 atoms, 18 k-points): 27 s (bands at 44 k-points) and 40 s (bands at 95 k-points) on 16 vCPUs (Intel Xeon).", "r²SCAN+SOC single point with band energies (80 atoms, 18 k-points, with a search for the band edges over many further k-points): 41 s on 16 vCPUs (Intel Xeon).", "Together these used 43 vCPU-minutes."]}}